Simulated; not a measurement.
{"formula": "Na4BeF6", "space_group": "Cc", "property": "effective masses", "method": {"name": "r²SCAN without spin–orbit coupling or phonons, as the bare bands' conductivity masses, averaged over each edge's carriers at 300 K", "program": "The DFT code and BoltzTraP2 26.3.1", "known_error": "We have no test on bands as narrow as its holes', whose masses depend strongly on the functional, and whose real carriers often hop as small polarons, while in our tests the electrons' masses of 12 semiconductors were 8% off HSE06's."}, "notes": ["A carrier's mass is the harmonic mean over directions.", "The distance to the next band is the least at one k-point, among the states within 0.1 eV of the edge.", "Values are capped at 50 mₑ. A heavier mass is only rough, and the interpolation's noise can make it far too light.", "Coordinates of k are in the reciprocal axes of the conventional cell.", "The remaining notes are on the crystal's structure and ground state.", "The gap of a halide in r²SCAN is typically 25 to 35% too narrow, by our tests."], "caution": "Some of these results are doubtful; see the notes after them.", "values": {"electron_mass_mₑ": 0.64, "electron_masses_by_direction_mₑ": {"at 4° from [10−1]": 0.63, "across that direction": 0.64}, "electron_density_of_states_mass_mₑ": 0.63, "effective_density_of_conduction_states_at_300_K_per_cm3": 1.3e+19, "conduction_bottom_at": "Γ", "distance_to_the_next_conduction_band_eV": 1.34, "hole_mass_mₑ": "over 50", "hole_masses_by_direction_mₑ": {"along b": "over 50", "at 3° from c": "over 50", "at 3° from the normal to the bc plane": "over 50"}, "hole_density_of_states_mass_mₑ": 46, "effective_density_of_valence_states_at_300_K_per_cm3": 7.7e+21, "valence_top_at": "near k = (0.42, 0, −0.49)", "distance_to_the_next_valence_band_eV": 0.0}, "structure": {"cell": {"a": 10.839, "b": 5.607, "c": 10.929, "beta": 114.73}, "sites": [["Na", "4a", 0, 0.1281, 0], ["Na", "4a", 0.035, 0.3521, 0.2883], ["Na", "4a", 0.2215, 0.156, 0.8409], ["Na", "4a", 0.3264, 0.2792, 0.1673], ["Be", "4a", 0.2666, 0.2575, 0.5576], ["F", "4a", 0.0232, 0.2745, 0.8279], ["F", "4a", 0.1168, 0.1935, 0.4906], ["F", "4a", 0.1564, 0.1625, 0.2068], ["F", "4a", 0.2955, 0.4861, 0.4897], ["F", "4a", 0.3198, 0.3139, 0.7113], ["F", "4a", 0.3562, 0.0495, 0.5444]], "relaxed_in": "r²SCAN", "starting_structure": "a calculated one from the Alexandria database"}, "ground_state": {"method": "r²SCAN", "program": "dft", "energy_above_hull_meV_per_atom": 68, "magnetic_order": "none"}, "notes_on_the_results": {"notes": ["The valence band comes within 0.02 eV of its top at Γ too.", "Holes, whose edge lies at a point near k = (0.42, 0, −0.49): 89 mₑ along b, 110 at 3° from c and 1000 at 3° from the normal to the bc plane, with a harmonic mean of 140. Their band comes within 0.02 eV of that edge at Γ, where the gap counts as direct. Their density-of-states mass, with all bands and valleys, is 45.7 mₑ. At the edge's own wavevector, the next band lies 0.01 eV lower. Among the states within 0.1 eV of the edge, that vertical distance falls to zero.", "A check of the slopes at some points suggests that the interpolation makes the holes about 9% too heavy."]}, "run_times": {"this_property": ["r²SCAN single point with band energies, 5 runs (22 atoms, 32 k-points): from 16 s to 77 s (both of those: bands at 320 k-points) on 16 vCPUs, summing to 2.9 min.", "r²SCAN single point with band energies (22 atoms, 32 k-points, bands at 1 k-point): 14 s on 4 vCPUs (Intel Xeon).", "BoltzTraP2, band interpolation and Boltzmann transport (22 atoms, 13 bands, 265 irreducible k-points): 7 s on 4 vCPUs (Intel Xeon).", "Together these used 47 vCPU-minutes."]}}